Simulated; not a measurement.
{"material": "Pbcn Mo₂C(010) on P2₁3 CoSi(111)", "family": "joints between two conductors", "design": {"substrate": "CoSi", "film": "Mo2C", "fit": 1}, "method": "One abrupt interface between two stoichiometric slabs in vacuum, at 0 K, with the film strained to the substrate. Indices are on the axes of each space group's standard setting. Each crystal was relaxed beforehand in r²SCAN+rVV10 in VASP. The learned potential PET-MAD ranked its faces and endings, and with D3 chose the arrangement, and but for magnetic metals and some other magnets set the film's thinning and inner displacements and each slab's far face, which DFT holds as they are. r²SCAN+rVV10 in our DFT code (PAW, 480 eV, dipole correction) relaxed up to 6 Å on each side of the interface, and the same atoms of each slab alone, for up to three pairs of endings. The values are those of the pair with the highest work of separation less the cost of its two cuts, which is the potential's less what the bare slabs gain in DFT.", "check_against_measurements": {"summary": "The works were compared with published values for 30 pairs. The 6 pairs of solid elements, whose values rest on estimated surface energies, were 0.27 J/m² off (root mean square), but the 24 of a metal on a carbide, nitride or boride, mostly measured as liquid drops and then raised by 28% (the median by which the solid metals' calculated surface energies exceed their liquids' measured surface tensions), were 1.3 J/m² too high on average, and their differences hardly beat predicting none (1.15 against 1.26 J/m²). The work functions of 41 faces, nearly all of elements, were 0.31 eV off, and 0.11 eV too low on average. Works between other compounds, and the distance, are unchecked. About a fifth of the library was added after this comparison: most of its magnets, ordered alloys and semimetals, every crystal of over 24 atoms, and those with Pr, Nd or a noble gas.", "properties": {"work of separation": {"bar": "missed, with an error in a change of 1.18 J/m², against a bar of 0.45 and 1.44 for predicting no change", "least_change_taken_as_resolved": "1.45 J/m²"}, "contact potential": {"bar": "missed, with an error in a change of 0.41 eV, against a bar of 0.30 and 0.82 for predicting no change", "least_change_taken_as_resolved": "0.45 eV"}}}, "warnings": ["Nothing tests how far the two crystals would react in time, or whether this interface could be grown. Other faces, endings or oxygen contents can give very different values."], "substrate": {"formula": "CoSi", "space_group": "P2_13", "lattice_lengths_A": [4.376, 4.376, 4.376], "face": "(111)", "cells_in_the_ending": 1, "outer_planes_before_relaxing": "Si, Co₃ at 0.8 Å, Si₃ at 1.6 Å, CoSi at 2.4 Å", "on_the_relaxed_bare_face": "each element's outermost atom lies at a depth of 0.0 Å for Si and 0.9 Å for Co", "bare_work_function_eV": 5.12}, "film": {"formula": "Mo2C", "space_group": "Pbcn", "lattice_lengths_A": [4.721, 6.046, 5.207], "face": "(010)", "cells_in_the_ending": 1, "outer_planes_before_relaxing": "Mo₂C, Mo₂C at 1.5 Å", "on_the_relaxed_bare_face": "each element's outermost atom lies at a depth of 0.0 Å for C and 0.2 Å for Mo", "note": "The lattice lengths are the unstrained crystal's, and the bare levels the strained film's.", "bare_work_function_eV": 4.47}, "fit": "4 cells of Mo₂C(010) on 3 of CoSi(111), with [20-1] along [1-21], in 99.5 Å² and 216 atoms; the film is strained by +2.9% and −1.7% in the plane and −0.4% along its normal", "values": {"work_of_separation_J_per_m2": 4.4, "shortest_distance_across_A": 1.89, "contact_potential_eV": -0.65}, "standard_errors": {"work_of_separation_J_per_m2": 0.12, "contact_potential_eV": 0.1, "shortest_distance_across_A": 0.04}, "definitions": {"work_of_separation_J_per_m2": "The energy to part the interface into two relaxed slabs, with the film still strained.", "shortest_distance_across_A": "The shortest distance between an atom of the substrate and one of the film.", "contact_potential_eV": "The film's work function less the substrate's, on the bare faces that join.", "standard_errors": "Rough allowances for tied endings, a field in a slab, charge in r²SCAN's bands or a semimetal's gap on the k-mesh. They aren't statistical, and leave out the method's own error."}, "search": ["the learned potential PET-MAD, with D3's dispersion, relaxed 64 placings of 4 pairs of endings, and has a work of separation of 4.42 J/m² for this one", "CoSi ends, before relaxing and in one cell of its face, in Si, Co₃ at 0.8 Å, Si₃ at 1.6 Å, CoSi at 2.4 Å", "Mo₂C ends, before relaxing and in one cell of its face, in Mo₂C, Mo₂C at 1.5 Å"], "other_endings": ["in the same DFT with CoSi ending in Co₃, Si₃ at 0.8 Å, CoSi at 1.6 Å, Co₃ at 2.5 Å, which ranks 0.28 J/m² behind: contact potential −0.46 eV and work of separation 4.24 J/m², with a bare work function of 4.93 eV for CoSi and C–Co nearest across (its joined cell's furthest atom, of Mo, moved 0.39 Å)", "in the same DFT with CoSi ending in Co₃, Si₃ at 0.8 Å, CoSi at 1.6 Å, Co₃ at 2.5 Å and Mo₂C ending in another arrangement of the same planes, which ranks 0.30 J/m² behind: contact potential −0.72 eV and work of separation 4.16 J/m², with a bare work function of 4.93 eV for CoSi, a bare work function of 4.21 eV for Mo₂C and C–Co nearest across (its joined cell's furthest atom, of Co, moved 0.56 Å)", "another pair of endings ties with the first, in this ranking or in the potential's alone, so its values could have come first"], "bonding": "shortest distance across 1.89 Å (C–Si, the film's atom first); contacts within 1.17 times their covalent radii and 0.7 Å of both atoms' shortest: C–Si 3.0 per nm² at 1.89–2.06 Å, C–Co 4.0 per nm² at 1.90–2.07 Å, Mo–Co 11.1 per nm² at 2.36–3.01 Å, Mo–Si 15.1 per nm² at 2.40–2.94 Å", "structure": {"cell_A": [[0.0, 10.719, 0.0], [-9.283, -5.359, 0.0], [0.0, 0.0, 38.4]], "symbols": "Co Si Si Si Co Co Co Si Co Si Si Si Co Co Co Si Co Si Si Si Co Co Co Si Co Si Si Si Co Co Co Si Co Si Si Si Co Co Co Si Co Si Si Si Co Co Co Si Co Si Si Si Co Co Co Si Co Si Si Si Co Co Co Si Co Si Si Si Co Co Co Si Co Si Si Si Co Co Co Si Co Si Si Si Co Co Co Si Co Si Si Si Co Co Co Si Co Si Si Si Co Co Co Si Co Si Si Si Co Co Co Si Co Si Si Si Co Co Co Si Mo Mo C C Mo Mo Mo Mo C C Mo Mo Mo Mo C C Mo Mo Mo Mo C C Mo Mo Mo Mo C C Mo Mo Mo Mo C C Mo Mo Mo Mo C C Mo Mo Mo Mo C C Mo Mo Mo Mo C C Mo Mo Mo Mo C C Mo Mo Mo Mo C C Mo Mo Mo Mo C C Mo Mo Mo Mo C C Mo Mo Mo Mo C C Mo Mo Mo Mo C C Mo Mo Mo Mo C C Mo Mo", "substrate_atoms": 120, "positions_from_the_learned_potential_A": [[-3.09, 1.79, 7.28], [-6.81, 5.09, 7.79], [-7.19, 2.28, 7.79], [-4.57, 3.35, 7.8], [-2.4, 3.97, 8.6], [-5.32, 1.29, 8.6], [-1.55, 0.1, 8.6], [-3.09, 1.79, 9.41], [-6.19, 3.57, 9.65], [-6.77, 1.45, 10.32], [-4.05, 4.13, 10.32], [-7.74, 5.14, 10.32], [-2.45, 0.38, 11.11], [-2.2, 3.05, 11.11], [-4.64, 1.93, 11.11], [-6.19, 3.57, 11.9], [-6.19, -0.0, 12.16], [-3.67, 3.24, 12.85], [-4.06, 0.56, 12.85], [-1.55, 1.56, 12.85], [-5.54, 2.16, 13.61], [-5.29, 4.84, 13.61], [-7.74, 3.72, 13.61], [-6.19, -0.02, 14.43], [-3.1, 1.8, 14.63], [-6.75, 5.04, 15.39], [-7.16, 2.35, 15.37], [-4.65, 3.36, 15.39], [-2.44, 3.97, 16.19], [-5.32, 1.26, 16.08], [-1.56, 0.16, 16.03], [-3.15, 1.79, 16.87], [-6.19, 3.58, 17.15], [-6.81, 1.47, 17.85], [-4.08, 4.08, 17.99], [-7.66, 5.13, 17.96], [-2.43, 0.39, 18.47], [-2.19, 2.94, 18.61], [-4.74, 1.88, 18.5], [-6.97, 3.07, 19.94], [-6.19, -3.57, 7.28], [-0.62, 5.09, 7.79], [-1.0, 2.28, 7.79], [-7.66, -2.01, 7.8], [-5.5, -1.39, 8.6], [-8.42, -4.07, 8.6], [-4.64, 5.46, 8.6], [-6.19, -3.57, 9.41], [-9.28, -1.79, 9.65], [-0.58, 1.45, 10.32], [-7.15, -1.23, 10.32], [-1.55, 5.14, 10.32], [-5.54, 5.73, 11.11], [-5.29, -2.31, 11.11], [-7.73, -3.43, 11.11], [-0.0, 3.57, 11.9], [-9.28, 5.36, 12.16], [-6.77, -2.12, 12.85], [-7.16, 5.92, 12.85], [-4.64, 6.92, 12.85], [-8.64, -3.2, 13.61], [-8.38, -0.52, 13.61], [-1.55, 3.72, 13.61], [-9.27, -5.35, 14.4], [-6.17, 7.15, 14.69], [-0.6, 5.02, 15.38], [-0.97, 2.36, 15.37], [-7.73, -2.02, 15.39], [-5.55, -1.42, 16.18], [-8.38, -4.08, 16.1], [-4.62, 5.5, 16.2], [-6.13, 7.16, 17.0], [-0.03, 3.58, 17.18], [-0.56, 1.43, 17.83], [-7.17, -1.24, 17.96], [-1.56, 5.12, 18.09], [-5.48, 5.71, 18.74], [-5.3, -2.27, 18.86], [-7.77, -3.46, 18.56], [-0.01, 3.31, 19.53], [-9.28, 1.79, 7.28], [-3.71, -0.27, 7.79], [-4.09, 7.64, 7.79], [-1.47, 8.71, 7.8], [-8.59, 3.97, 8.6], [-2.23, 6.65, 8.6], [-7.74, 0.1, 8.6], [-9.28, 1.79, 9.41], [-3.09, 8.93, 9.65], [-3.68, 6.81, 10.32], [-0.96, 9.49, 10.32], [-4.64, -0.22, 10.32], [-8.63, 0.38, 11.11], [-8.39, 3.05, 11.11], [-1.55, 7.29, 11.11], [-3.09, -1.79, 11.9], [-3.09, 5.36, 12.16], [-0.58, 8.6, 12.85], [-0.97, 5.92, 12.85], [-7.74, 1.56, 12.85], [-2.45, 7.52, 13.61], [-2.19, -0.52, 13.61], [-4.64, -1.64, 13.61], [-3.1, 5.35, 14.45], [-9.28, 1.78, 14.63], [-3.69, -0.34, 15.37], [-4.06, 7.71, 15.39], [-1.55, 8.7, 15.35], [-8.61, 3.97, 16.05], [-2.22, 6.64, 16.12], [-7.74, 0.1, 16.13], [-0.0, 7.09, 16.85], [-3.08, -1.78, 17.14], [-3.66, 6.86, 17.97], [-0.92, 9.56, 17.74], [-4.61, -0.26, 17.92], [-8.62, 0.41, 18.68], [-8.44, 3.1, 18.4], [-1.5, 7.35, 18.49], [-2.35, 9.25, 19.59], [-4.72, 5.21, 30.88], [-7.29, 4.49, 30.88], [-8.32, -4.53, 31.12], [-4.84, 6.85, 29.58], [-6.94, -4.01, 29.53], [-0.41, 0.31, 29.53], [-7.37, 4.32, 28.07], [-4.62, 5.38, 28.06], [-7.16, -2.52, 28.04], [-6.0, 4.85, 26.54], [-0.43, 0.27, 26.53], [-6.93, -3.97, 26.53], [-4.61, 5.4, 25.07], [-7.38, 4.29, 25.05], [-8.35, -4.55, 25.05], [-4.87, 6.84, 23.59], [-6.97, -3.99, 23.56], [-0.39, 0.3, 23.45], [-7.42, 4.34, 22.12], [-4.66, 5.37, 22.1], [-7.17, -2.53, 22.02], [-5.95, 4.76, 20.49], [-0.36, 0.33, 20.42], [-6.98, 6.58, 20.71], [-7.04, 1.19, 30.88], [-0.32, 5.83, 30.88], [-1.36, 7.53, 31.12], [-7.16, 2.84, 29.58], [-9.26, 2.69, 29.53], [-2.73, 7.01, 29.53], [-0.41, 5.66, 28.07], [-6.94, 1.36, 28.06], [-0.2, 9.54, 28.04], [-8.32, 0.83, 26.54], [-2.75, 6.97, 26.53], [-9.25, 2.73, 26.53], [-6.93, 1.38, 25.03], [-0.42, 5.64, 25.07], [-1.36, 7.54, 25.07], [-7.15, 2.83, 23.54], [-9.27, 2.67, 23.53], [-2.75, 7.04, 23.56], [-0.4, 5.67, 22.14], [-6.9, 1.41, 22.0], [-0.23, 9.54, 21.98], [-8.36, 0.73, 20.54], [-2.85, 6.98, 20.65], [-0.16, 7.91, 20.64], [-2.4, 9.23, 30.88], [-4.97, -2.21, 30.88], [-6.0, -0.51, 31.12], [-2.52, 0.16, 29.58], [-4.62, 0.01, 29.53], [-7.37, -1.03, 29.53], [-5.05, -2.37, 28.07], [-2.3, -1.32, 28.06], [-4.84, 1.5, 28.04], [-3.68, -1.85, 26.54], [-7.39, -1.07, 26.53], [-4.6, 0.05, 26.53], [-2.28, -1.28, 25.06], [-5.07, -2.39, 25.07], [-5.99, -0.5, 25.04], [-2.51, 0.17, 23.56], [-4.63, 0.01, 23.47], [-7.35, -1.03, 23.5], [-5.06, -2.41, 22.1], [-2.35, -1.34, 22.13], [-4.76, 1.52, 21.98], [-3.97, -2.0, 20.44], [-7.25, -0.98, 20.6], [-4.6, -0.03, 20.54], [-0.07, 2.53, 30.88], [-2.64, 1.81, 30.88], [-3.68, 3.51, 31.12], [-0.2, 4.17, 29.58], [-2.3, 4.03, 29.53], [-5.05, 2.99, 29.53], [-2.73, 1.65, 28.07], [-9.26, -2.66, 28.06], [-2.52, 5.52, 28.04], [-1.36, 2.17, 26.54], [-5.07, 2.95, 26.53], [-2.28, 4.07, 26.53], [-9.25, -2.65, 25.05], [-2.75, 1.61, 25.05], [-3.69, 3.5, 25.07], [-0.17, 4.18, 23.58], [-2.29, 4.01, 23.56], [-5.03, 2.97, 23.53], [-2.63, 1.62, 22.07], [-0.01, 2.71, 22.07], [-2.53, 5.57, 22.15], [-1.43, 2.11, 20.39], [-4.64, 3.06, 20.57], [-2.31, 4.07, 20.78]], "relaxed_positions_A": [[-3.09, 1.79, 7.28], [-6.81, 5.09, 7.79], [-7.19, 2.28, 7.79], [-4.57, 3.35, 7.8], [-2.4, 3.97, 8.6], [-5.32, 1.29, 8.6], [-1.55, 0.1, 8.6], [-3.09, 1.79, 9.41], [-6.19, 3.57, 9.65], [-6.77, 1.45, 10.32], [-4.05, 4.13, 10.32], [-7.74, 5.14, 10.32], [-2.45, 0.38, 11.11], [-2.2, 3.05, 11.11], [-4.64, 1.93, 11.11], [-6.19, 3.57, 11.9], [-6.19, -0.0, 12.16], [-3.67, 3.24, 12.85], [-4.06, 0.56, 12.85], [-1.55, 1.56, 12.85], [-5.54, 2.16, 13.61], [-5.29, 4.84, 13.61], [-7.74, 3.72, 13.61], [-6.19, -0.02, 14.44], [-3.11, 1.8, 14.65], [-6.74, 5.05, 15.39], [-7.16, 2.34, 15.36], [-4.65, 3.36, 15.39], [-2.46, 3.97, 16.22], [-5.32, 1.26, 16.11], [-1.56, 0.16, 16.05], [-3.17, 1.79, 16.9], [-6.19, 3.58, 17.16], [-6.83, 1.47, 17.85], [-4.09, 4.06, 18.03], [-7.66, 5.13, 17.95], [-2.43, 0.37, 18.48], [-2.2, 2.93, 18.65], [-4.77, 1.86, 18.58], [-6.96, 3.1, 19.95], [-6.19, -3.57, 7.28], [-0.62, 5.09, 7.79], [-1.0, 2.28, 7.79], [-7.66, -2.01, 7.8], [-5.5, -1.39, 8.6], [-8.42, -4.07, 8.6], [-4.64, 5.46, 8.6], [-6.19, -3.57, 9.41], [-9.28, -1.79, 9.65], [-0.58, 1.45, 10.32], [-7.15, -1.23, 10.32], [-1.55, 5.14, 10.32], [-5.54, 5.73, 11.11], [-5.29, -2.31, 11.11], [-7.73, -3.43, 11.11], [-0.0, 3.57, 11.9], [-9.28, 5.36, 12.16], [-6.77, -2.12, 12.85], [-7.16, 5.92, 12.85], [-4.64, 6.92, 12.85], [-8.64, -3.2, 13.61], [-8.38, -0.52, 13.61], [-1.55, 3.72, 13.61], [-9.27, -5.34, 14.41], [-6.17, 7.15, 14.7], [-0.6, 5.01, 15.39], [-0.98, 2.37, 15.37], [-7.73, -2.03, 15.39], [-5.55, -1.42, 16.22], [-8.37, -4.08, 16.12], [-4.62, 5.51, 16.24], [-6.14, 7.17, 17.03], [-0.03, 3.58, 17.2], [-0.58, 1.44, 17.84], [-7.17, -1.26, 17.98], [-1.57, 5.12, 18.12], [-5.49, 5.72, 18.75], [-5.34, -2.29, 18.99], [-7.78, -3.46, 18.62], [-0.02, 3.34, 19.54], [-9.28, 1.79, 7.28], [-3.71, -0.27, 7.79], [-4.09, 7.64, 7.79], [-1.47, 8.71, 7.8], [-8.59, 3.97, 8.6], [-2.23, 6.65, 8.6], [-7.74, 0.1, 8.6], [-9.28, 1.79, 9.41], [-3.09, 8.93, 9.65], [-3.68, 6.81, 10.32], [-0.96, 9.49, 10.32], [-4.64, -0.22, 10.32], [-8.63, 0.38, 11.11], [-8.39, 3.05, 11.11], [-1.55, 7.29, 11.11], [-3.09, -1.79, 11.9], [-3.09, 5.36, 12.16], [-0.58, 8.6, 12.85], [-0.97, 5.92, 12.85], [-7.74, 1.56, 12.85], [-2.45, 7.52, 13.61], [-2.19, -0.52, 13.61], [-4.64, -1.64, 13.61], [-3.1, 5.36, 14.47], [-9.28, 1.78, 14.64], [-3.7, -0.34, 15.37], [-4.06, 7.7, 15.4], [-1.54, 8.69, 15.35], [-8.6, 3.97, 16.07], [-2.21, 6.62, 16.17], [-7.74, 0.1, 16.16], [0.01, 7.08, 16.87], [-3.08, -1.79, 17.14], [-3.65, 6.89, 18.03], [-0.93, 9.56, 17.74], [-4.6, -0.28, 17.95], [-8.61, 0.39, 18.72], [-8.44, 3.1, 18.42], [-1.47, 7.4, 18.53], [-2.34, 9.27, 19.63], [-4.71, 5.2, 30.96], [-7.28, 4.48, 30.96], [-8.31, -4.54, 31.19], [-4.83, 6.85, 29.65], [-6.93, -4.01, 29.6], [-0.4, 0.3, 29.6], [-7.36, 4.32, 28.14], [-4.61, 5.37, 28.14], [-7.15, -2.53, 28.12], [-5.99, 4.84, 26.61], [-0.42, 0.26, 26.61], [-6.92, -3.98, 26.61], [-4.61, 5.39, 25.12], [-7.36, 4.28, 25.11], [-8.33, -4.55, 25.13], [-4.85, 6.85, 23.63], [-6.98, -3.98, 23.63], [-0.38, 0.28, 23.54], [-7.41, 4.34, 22.14], [-4.64, 5.34, 22.16], [-7.16, -2.53, 22.07], [-5.93, 4.78, 20.52], [-0.35, 0.35, 20.42], [-6.95, 6.59, 20.73], [-7.03, 1.18, 30.96], [-0.32, 5.82, 30.96], [-1.35, 7.52, 31.19], [-7.15, 2.83, 29.65], [-9.25, 2.69, 29.6], [-2.72, 7.0, 29.6], [-0.4, 5.66, 28.14], [-6.93, 1.35, 28.14], [-0.19, 9.53, 28.12], [-8.31, 0.82, 26.61], [-2.74, 6.96, 26.61], [-9.24, 2.72, 26.61], [-6.93, 1.38, 25.1], [-0.41, 5.63, 25.12], [-1.34, 7.53, 25.14], [-7.14, 2.83, 23.58], [-9.26, 2.69, 23.6], [-2.74, 7.01, 23.63], [-0.41, 5.69, 22.18], [-6.87, 1.41, 22.04], [-0.2, 9.55, 22.02], [-8.33, 0.76, 20.56], [-2.84, 6.95, 20.62], [-0.13, 7.91, 20.68], [-2.39, 9.22, 30.96], [-4.96, -2.22, 30.96], [-5.99, -0.52, 31.19], [-2.51, 0.15, 29.65], [-4.61, 0.01, 29.6], [-7.36, -1.04, 29.6], [-5.04, -2.38, 28.14], [-2.29, -1.33, 28.14], [-4.83, 1.49, 28.12], [-3.67, -1.86, 26.61], [-7.38, -1.08, 26.61], [-4.6, 0.04, 26.61], [-2.28, -1.29, 25.13], [-5.07, -2.4, 25.13], [-5.98, -0.5, 25.12], [-2.5, 0.15, 23.6], [-4.61, 0.01, 23.54], [-7.35, -1.07, 23.58], [-5.07, -2.42, 22.12], [-2.31, -1.36, 22.16], [-4.74, 1.5, 22.03], [-3.94, -2.01, 20.47], [-7.27, -0.98, 20.63], [-4.58, -0.02, 20.55], [-0.07, 2.52, 30.96], [-2.64, 1.8, 30.96], [-3.67, 3.5, 31.19], [-0.19, 4.17, 29.65], [-2.29, 4.02, 29.6], [-5.04, 2.98, 29.6], [-2.72, 1.64, 28.14], [-9.26, -2.67, 28.14], [-2.51, 5.51, 28.12], [-1.35, 2.16, 26.61], [-5.06, 2.94, 26.61], [-2.28, 4.06, 26.61], [-9.25, -2.64, 25.13], [-2.73, 1.6, 25.13], [-3.67, 3.49, 25.14], [-0.17, 4.17, 23.61], [-2.29, 4.01, 23.61], [-5.02, 2.94, 23.59], [-2.61, 1.64, 22.14], [-0.0, 2.74, 22.09], [-2.52, 5.57, 22.18], [-1.44, 2.12, 20.39], [-4.66, 3.03, 20.63], [-2.32, 4.08, 20.77]], "largest_force_eV_per_A": 0.068}, "run_times": ["structure search with the learned potential PET-MAD and D3 (216 atoms): 773 s on 16 vCPUs (AMD EPYC).", "r²SCAN+rVV10 relaxation of a slab in our DFT code, 7 runs (96 to 216 atoms): 107 to 1,391 s each on 16 vCPUs (AMD EPYC, Intel Xeon).", "r²SCAN+rVV10 single point of a slab in our DFT code, 3 runs (216 atoms): 304 to 612 s each on 60 vCPUs (AMD EPYC, Intel Xeon).", "r²SCAN+rVV10 single point of a slab in our DFT code, 4 runs (96 to 120 atoms): 81 to 95 s each on 16 vCPUs (AMD EPYC)."]}